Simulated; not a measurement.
{"formula": "NaLa2WO6", "space_group": "P2_1/c", "property": "Bader charges", "method": {"name": "r²SCAN+U (U = 3 eV on W), with Bader's analysis of the density", "program": "our DFT code", "known_error": "In our tests on over 100 crystals, our DFT code's and VASP's mean charges of an element differed by 0.01 e in the median, and by about 0.3 e at most, in perchlorates, where our DFT code's match a calculation with all the electrons."}, "notes": ["A Bader charge is not an oxidation state: in a salt it's usually smaller, and in an alloy it also counts how the atoms share the space.", "Our own script averages the atoms' charges, and gives any maximum of the density on a bond between two like atoms of a non-metal or metalloid to those atoms.", "The values leave out spin–orbit coupling.", "The remaining notes are on the crystal's structure and ground state.", "The gap in r²SCAN+U may be too narrow, but a U on Mo or W can also open a gap in a crystal that is really a metal.", "The magnetic orders were compared without spin–orbit coupling, which is strong on W, and can change which is lowest.", "r²SCAN+U can choose the wrong magnetic order, or give one to a crystal that really has none.", "A U can give moments to a compound with one d electron that really has none, as it does the metal SrVO₃, and VO₂, whose ions really pair."], "caution": "The crystal's structure or ground state is in some doubt; see the notes after the results.", "values": {"mean_charges_e": {"Na": 0.87, "La": 2.16, "W": 2.83, "O": -1.34}, "mean_basin_volumes_Å3": {"Na": 7.3, "La": 18.4, "W": 9.4, "O": 13.9}}, "structure": {"cell": {"a": 5.694, "b": 5.898, "c": 9.885, "beta": 124.67}, "sites": [["Na", "2a", 0, 0, 0], ["La", "4e", 0.2341, 0.0644, 0.7476], ["W", "2d", 0.5, 0, 0.5], ["O", "4e", 0.1652, 0.1697, 0.453], ["O", "4e", 0.2594, 0.7221, 0.4312], ["O", "4e", 0.3822, 0.0395, 0.2691]], "relaxed_in": "r²SCAN+U (U = 3 eV on W)", "starting_structure": "a calculated one from the Alexandria database"}, "ground_state": {"method": "r²SCAN+U", "program": "our DFT code", "energy_above_hull_meV_per_atom": 8, "magnetic_order": "antiferromagnetic", "kind_of_order_is_decided_in_this_method": false}, "notes_on_the_results": {"notes": ["The remaining notes are on the crystal's structure and ground state.", "The lowest calculated mixture of competing phases rests on the fitted energy of W, with which that metal's compounds are usually off by 0.1 eV for each of its atoms, and seldom by over 0.3. Alloys and other metal-rich compounds of W are left out in r²SCAN+U, and one of them might lower the mixture.", "The magnetic order is undecided, since the lowest states are too close to rank with confidence.", "The gap depends on the order: in r²SCAN+U and on the same k-points, another state, with a net moment of 1.0 μB per formula unit, has a gap that is 0.26 eV narrower."]}, "run_times": {"this_property": ["Our DFT code, r²SCAN+U single point with Bader charges (20 atoms, 150 k-points, spin-polarised): 1.8 min on 16 vCPUs (Intel Xeon)."]}}